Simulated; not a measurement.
{"formula": "BiAuOTe", "space_group": "P4/nmm", "property": "phonon spectrum", "method": {"name": "harmonic phonons by finite displacements in r²SCAN", "program": "Our DFT code for the forces and phonopy 4.13 for the interpolation, with our own scripts for the force constants and sums", "known_error": "In our tests of r²SCAN, 11 of 136 crystals with a measured structure had an imaginary mode, and in 7 crystals whose lowest mode was at 20i to 73i cm⁻¹, VASP's lay within 9 cm⁻¹ of it."}, "notes": ["The force constants are from frozen waves at 6 distinct wavevectors, on a superlattice that is at least 8 Å across.", "The zone's boundary is listed only where a wave doubles the cell.", "The dispersion's lines are in the reciprocal axes of the conventional cell, and run from Γ up to the wave that doubles the primitive cell. A point with * is interpolated, which is least sure for the lowest branches, and can make a real mode imaginary. On a superlattice under 10 Å across, a low mode with * can be off by half or more, as one was in our test of HfVGe. Without the LO–TO splitting, its longitudinal modes may be too low at ζ = 0, and any interpolated point is less sure.", "A negative frequency is an imaginary one.", "The vibrations are calculated without spin–orbit coupling, which can shift them with such heavy atoms.", "The remaining notes are on the crystal's structure and ground state.", "The ground state's two gaps alone don't show whether spin–orbit coupling has inverted the bands.", "Without spin–orbit coupling, the gap in r²SCAN of a compound of Pb, Bi or Po can be far wider than the real one, as it is in PbTe and Bi₂Te₃.", "With spin–orbit coupling a gap in r²SCAN is usually too narrow, unless the bands are inverted, so it needn't be nearer the real one than the gap without."], "caution": "Some of these results are doubtful; see the notes after them.", "structure": {"origin_choice": 2, "cell": {"a": 4.054, "c": 10.251}, "sites": [["Bi", "2c", 0.25, 0.25, 0.3812], ["Au", "2a", 0.75, 0.25, 0], ["O", "2b", 0.75, 0.25, 0.5], ["Te", "2c", 0.25, 0.25, 0.795]], "relaxed_in": "r²SCAN", "starting_structure": "a calculated one from the Open Quantum Materials Database"}, "values": {"has_imaginary_modes": true, "most_imaginary_frequency_cm-1": -58, "most_imaginary_at": "Γ", "highest_frequency_cm-1": 440, "optical_frequencies_at_gamma_cm-1": [-58, -58, 31, 31, 43, 44, 44, 62, 67, 67, 96, 104, 104, 126, 141, 198, 198, 323, 355, 361, 361], "frequencies_at_zone_boundary_cm-1": {"Z": [-44, -44, 20, 20, 27, 27, 43, 44, 49, 57, 57, 58, 58, 101, 101, 126, 127, 142, 199, 199, 323, 361, 361, 440], "M": [-19, -19, 29, 29, 56, 56, 71, 71, 79, 79, 105, 105, 109, 109, 123, 123, 145, 145, 218, 218, 272, 272, 387, 387], "A": [-19, -19, 39, 39, 52, 52, 67, 67, 80, 80, 106, 106, 111, 111, 124, 124, 144, 144, 218, 218, 272, 272, 380, 380], "X": [36, 36, 46, 46, 52, 52, 52, 52, 60, 60, 62, 62, 98, 98, 117, 117, 124, 124, 300, 300, 303, 303, 332, 332], "R": [40, 40, 42, 42, 52, 52, 56, 56, 60, 60, 64, 64, 100, 100, 116, 116, 124, 124, 299, 299, 304, 304, 335, 335]}, "dispersion_cm-1": {"(ζ, 0, 0)": {"ζ = 0": [-58, -58, 0, 0, 0, 31, 31, 43, 44, 44, 62, 67, 67, 96, 104, 104, 126, 141, 198, 198, 323, 355, 361, 361], "ζ = 1/8*": [-53, -39, -19, 19, 34, 36, 41, 45, 46, 53, 67, 68, 80, 97, 100, 105, 124, 135, 207, 212, 319, 347, 357, 362], "ζ = 1/4*": [-36, -16, 14, 34, 40, 41, 42, 47, 65, 68, 81, 81, 91, 92, 107, 110, 118, 125, 233, 250, 311, 331, 346, 360], "ζ = 3/8*": [24, 27, 32, 37, 44, 48, 49, 50, 61, 70, 74, 77, 94, 100, 115, 116, 118, 122, 267, 293, 307, 313, 327, 352], "ζ = 1/2": [36, 36, 46, 46, 52, 52, 52, 52, 60, 60, 62, 62, 98, 98, 117, 117, 124, 124, 300, 300, 303, 303, 332, 332]}, "(ζ, ζ, 0)": {"ζ = 0": [-58, -58, 0, 0, 0, 31, 31, 43, 44, 44, 62, 67, 67, 96, 104, 104, 126, 141, 198, 198, 323, 355, 361, 361], "ζ = 1/8*": [-45, -32, -16, 28, 32, 39, 50, 55, 57, 67, 69, 76, 81, 96, 96, 109, 122, 132, 203, 236, 316, 341, 347, 368], "ζ = 1/4*": [-38, -36, 36, 38, 41, 63, 65, 79, 82, 83, 83, 86, 96, 97, 107, 115, 117, 124, 214, 298, 305, 311, 312, 380], "ζ = 3/8*": [-28, 13, 31, 35, 42, 51, 74, 77, 79, 83, 100, 101, 102, 104, 119, 122, 135, 138, 219, 250, 280, 284, 367, 386], "ζ = 1/2": [-19, -19, 29, 29, 56, 56, 71, 71, 79, 79, 105, 105, 109, 109, 123, 123, 145, 145, 218, 218, 272, 272, 387, 387]}, "(0, 0, ζ)": {"ζ = 0": [-58, -58, 0, 0, 0, 31, 31, 43, 44, 44, 62, 67, 67, 96, 104, 104, 126, 141, 198, 198, 323, 355, 361, 361], "ζ = 1/8*": [-56, -56, 7, 7, 13, 30, 30, 43, 45, 45, 62, 67, 67, 102, 103, 103, 127, 139, 198, 198, 323, 361, 361, 369], "ζ = 1/4*": [-51, -51, 13, 13, 26, 29, 29, 43, 48, 48, 59, 66, 66, 102, 102, 113, 127, 138, 198, 198, 323, 361, 361, 400], "ζ = 3/8*": [-46, -46, 18, 18, 28, 28, 36, 43, 52, 52, 53, 63, 63, 101, 101, 122, 128, 140, 199, 199, 323, 361, 361, 429], "ζ = 1/2": [-44, -44, 20, 20, 27, 27, 43, 44, 49, 57, 57, 58, 58, 101, 101, 126, 127, 142, 199, 199, 323, 361, 361, 440]}}, "density_of_states": {"bin_width_cm-1": 25, "percent_of_modes": [2, 17, 14, 15, 17, 4, 0, 0, 2, 2, 2, 5, 4, 3, 4, 2, 0, 0], "percent_imaginary": 5.7}, "mean_frequency_cm-1": null, "zero_point_energy_meV_per_atom": null, "vibrational_entropy_J_per_K_mol_atoms": null, "isochoric_heat_capacity_J_per_K_mol_atoms": null}, "ground_state": {"method": "r²SCAN", "program": "our DFT code", "energy_above_hull_meV_per_atom": 99, "magnetic_order": "none"}, "notes_on_the_results": {"notes": ["With so small a gap the electrons are smeared by 0.15 eV, as a metal's are, which can put some of them across it.", "The band gap in r²SCAN is too small for Born charges, so the LO–TO splitting is left out near Γ, and the top of each band of modes may be too low. So may the highest frequency, and any gap between the bands may be too wide or not be real.", "There are imaginary modes at 4 of the 6 wavevectors that were calculated. The lowest calculated mode is 58i cm⁻¹ at Γ. It has 61% of its kinetic energy on Te and 31% on Au, and moves the atoms mostly perpendicular to c. Te moves furthest. So the crystal would distort at 0 K, unless zero-point motion prevents it. Heat can make such a structure stable, which harmonic phonons can't show.", "The sums over the modes don't count as values, since they need every mode to be real. With every imaginary mode, which is 5.7% of all, taken as a real one of the same size, the sums over the zone give a mean frequency of 131 cm⁻¹, a zero-point energy of 24.4 meV per atom, and at 298 K an entropy of 45.3 and a heat capacity of 23.7 J/(K·mol of atoms). The lowest gap in the spectrum runs from 145 to 198 cm⁻¹."]}, "run_times": {"this_property": ["Our DFT code, r²SCAN single point (8 atoms, 576 k-points): 25 s on 4 vCPUs (Intel Xeon).", "Our DFT code, r²SCAN single point, 23 runs: from 15 s (8 atoms, 576 k-points) to 93 s (16 atoms, 288 k-points) on 16 vCPUs, summing to 21 min.", "phonopy, phonon spectrum and thermal properties from given force constants (8 atoms): 1 s on 4 vCPUs (AMD EPYC).", "phonopy, phonon density of states from given force constants (8 atoms): 1 s on 4 vCPUs (AMD EPYC).", "phonopy, phonon dispersion from given force constants (8 atoms): 1 s on 4 vCPUs (AMD EPYC).", "Together these used 5.6 vCPU-hours."]}}